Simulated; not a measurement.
{"title": "COF₂ breaking its C–F bond, on bare zinc-blende ZnS(110)", "sort": "an etchant's dissociation", "process": "chemical etching, by neutral molecules or atoms in a vacuum, with no ions, light or solvent", "equation": "the surface + COF₂(g) → COF (on 1 S) + F (on 1 Zn)", "notation": "A star marks an atom that is bound to the rest of the solid, a dot a dangling bond, and (g) one molecule or atom in the gas.", "surface": "bare zinc-blende ZnS(110).", "molecules": ["COF₂, carbonyl fluoride"], "series": [{"series": "A molecule breaks one of its bonds on a bare surface (the surface: bare zinc-blende ZnS(110))", "what_changes": "the etchant", "here": "COF₂"}, {"series": "A molecule breaks one of its bonds on a bare surface (the etchant: COF₂)", "what_changes": "the surface and its site", "here": "bare zinc-blende ZnS(110)"}], "method": {"slab": "The slab was cut from the bulk crystal, with 5 atomic layers and a bare, relaxed back. The lowest 2 are held. For this record DFT relaxed all but the 24 held atoms of the slab's 60 (Zn₃₀S₃₀), in a periodic cell of 11.39 by 10.74 Å at 90° (1.22 nm²) that is 25 Å high.", "dft": "Plane-wave PAW DFT, with a cutoff of 570 eV (around which the plane waves fade out), a 2×2 mesh of k-points shifted from Γ by 0.5 and 0.5 of a step, Gaussian smearing of 0.01 eV and a dipole correction. Each gas is one molecule in a box, at the same cutoff. Structures were converged on r²SCAN+rVV10's own forces, to 0.03 eV/Å unless a doubt says otherwise, by our optimiser, in which a learned potential only chooses the next point. Each energy is then a single point with a search for lower electronic states, magnetic ones included. The values in HSE06-D3(BJ), rev-vdW-DF2, RPBE and ωB97M-V are such single points on r²SCAN+rVV10's structures, and not those methods' own minima or saddles. RPBE has no dispersion term, so can put a state that dispersion binds, as it does a large adsorbed molecule, far too high.", "search": "Paths were searched with the potential PET-MAD (PET-MAD-S 1.6, learned from r²SCAN without spin), with D3(BJ) added. From 4 choices of reacting atoms it relaxed 107 poses with the bonds half made, tried to climb from 16 of them to saddles, and drove the bonds from 10 other starts, and found 18 paths, repeats included. The choices were of these sorts: with only F drawn to Zn; with F drawn to Zn and C to S; with F drawn to Zn and C to Zn. 6 of the lowest paths were then tried in DFT. The record gives one that runs downhill from the gas if there is one, and otherwise the lowest, preferring those without side reactions. Each saddle has a negative curvature in DFT, and was followed down on both sides. A lower path, or another reaction altogether, may exist. Any barrier between the gas and the path's start wasn't searched for in DFT. Beside those counts, a second search from 37 new starts, with another learned potential, offered DFT two further paths. The lowest product was sought from poses of the whole gas, and then by 431 relaxations in another learned potential, with the fragments set down at random sites or as in like cases' products. DFT relaxed 4 of the forms that those searches gave. The times that are listed leave out those searches' runs on the potentials.", "zero_point_terms": "They are harmonic, from the vibrations of 10 atoms at and around the reacting bonds, with all the others held.", "warnings": "The optimiser's points go through the program's interface for dynamics, which can warn of a trajectory's energy whenever the search jumps to an unrelated structure. A real change of electronic state at a given structure shows against its single point, and is then listed as a doubt."}, "known_errors": ["This sort of step hasn't been checked against measurements. Where 17 saddles from the same search were set against experiments, mostly for small molecules on silicon and metals, r²SCAN+rVV10's energy from the gas was off by 0.38 eV on average (70% of their mean size), and too low in 16.", "In a random 44 steps with a whole barrier, a harder search from another seed moved that by a mean 0.04 eV (3%), and lowered no highest saddle by over 0.05 eV, but in two it found only a barrier 0.3 or 0.5 eV (5 or 48%) higher. Of eight with a partial or stray path, it lowered one by 1.05 eV (75% of those barriers' mean). Of 11 with no barrier, it gave a saddle in one. ", "Energies are electronic ones, extrapolated to no smearing, with no zero-point, thermal or entropy terms and no spin–orbit coupling. They hold for this slab and coverage, and the slab's size wasn't varied for this case.", "The usual search tries only some starts, at nearby pairs of sites, so for a dissociation it can miss a much easier route, such as an attack from another side or by a farther atom."], "doubts": ["Some of these results are doubtful; see the notes after them."], "reacting_bonds": {"mechanism_searched": "One C–F bond parts. The halves were drawn towards open atoms of the surface, but are free to end anywhere, or to part further.", "site_and_mechanism": "with F drawn to Zn and C to S", "bonds_to_break": ["F63–C61"], "pairs_that_the_search_drew_together": ["Zn49–F63", "S56–C61"]}, "outcome": "One saddle was found on the path.", "values": [{"quantity": "barrier", "definition": "The energy of the saddle less that of the path's start.", "eV": {"r²SCAN+rVV10": 0.96, "HSE06-D3(BJ)": 1.15, "rev-vdW-DF2": 0.92, "RPBE": 1.12, "ωB97M-V": 1.19}, "agreement": "The slab's 4 methods with dispersion span 0.27 eV, or 28% of r²SCAN+rVV10's value.", "zero_point_term_to_add_eV": {"r²SCAN+rVV10": -0.05}}, {"quantity": "saddle's energy from the gas", "definition": "The energy of the saddle less that of the reactants apart. It's negative where the saddle lies below the gas's level.", "eV": {"r²SCAN+rVV10": 0.38, "HSE06-D3(BJ)": 0.66, "rev-vdW-DF2": 0.51, "RPBE": 1.21, "ωB97M-V": 0.63}, "agreement": "The slab's 4 methods with dispersion agree on the sign, and span 0.28 eV, or 74% of r²SCAN+rVV10's value. RPBE, without dispersion, has the same sign as r²SCAN+rVV10.", "zero_point_term_to_add_eV": {"r²SCAN+rVV10": -0.02}}, {"quantity": "reverse barrier", "definition": "The energy of the saddle less that of the path's end.", "eV": {"r²SCAN+rVV10": 0.39, "HSE06-D3(BJ)": 0.5, "rev-vdW-DF2": 0.5, "RPBE": 0.59, "ωB97M-V": 0.57}, "agreement": "The slab's 4 methods with dispersion span 0.18 eV, or 46% of r²SCAN+rVV10's value.", "zero_point_term_to_add_eV": {"r²SCAN+rVV10": 0.0}}, {"quantity": "largest rise", "definition": "Each method's own largest rise from one state to a later one, between the reactants and the products, among the states that it calculated. In r²SCAN+rVV10 it's from the path's start to the saddle.", "eV": {"r²SCAN+rVV10": 0.96, "HSE06-D3(BJ)": 1.15, "rev-vdW-DF2": 0.92, "RPBE": 1.21, "ωB97M-V": 1.19}, "agreement": "The slab's 4 methods with dispersion span 0.27 eV, or 28% of r²SCAN+rVV10's value.", "zero_point_term_to_add_eV": {"r²SCAN+rVV10": -0.05}}, {"quantity": "adsorption energy", "definition": "The energy of the path's start less that of the reactants apart. It's negative where the gas binds, before it reacts. Only places near the reacting sites were searched.", "eV": {"r²SCAN+rVV10": -0.58, "HSE06-D3(BJ)": -0.49, "rev-vdW-DF2": -0.41, "RPBE": 0.08, "ωB97M-V": -0.57}, "agreement": "The slab's 4 methods with dispersion agree on the sign, and span 0.17 eV, or 29% of r²SCAN+rVV10's value. RPBE, without dispersion, has the opposite sign to r²SCAN+rVV10.", "zero_point_term_to_add_eV": {"r²SCAN+rVV10": 0.03}}, {"quantity": "reaction energy", "definition": "The energy of the path's end less that of the reactants apart. It's negative where the step releases energy. The product is the minimum in which this path ends, and may not be the lowest.", "eV": {"r²SCAN+rVV10": -0.01, "HSE06-D3(BJ)": 0.16, "rev-vdW-DF2": 0.01, "RPBE": 0.62, "ωB97M-V": 0.05}, "agreement": "The slab's 4 methods with dispersion lie on both sides of zero, and span 0.17 eV.", "zero_point_term_to_add_eV": {"r²SCAN+rVV10": -0.02}}], "rate_constants": {"about": "log₁₀ of rates in s⁻¹ over one saddle at one site, by harmonic transition-state theory. Each takes its method's energies, and r²SCAN+rVV10's quantum vibrations of the atoms that the zero-point terms cover, with those under 50 cm⁻¹ raised to that. The spread is that of the methods with dispersion. It isn't the whole error, since tunnelling, other paths, anharmonic motion and the other atoms' entropy are left out. None is given where a barrier is too low for the theory, or from a molecule that the method binds by under 3kT. They haven't been checked against measurements, and aren't rates of growth or etching.", "tables": [{"of": "From the gas over the saddle. It's for a free site and an ideal gas at 1 Torr, and holds while adsorbed molecules mostly desorb again. None is given where they would mostly fill the site.", "rates": [{"celsius": 25, "log10_per_second": {"r²SCAN+rVV10": -5.9, "HSE06-D3(BJ)": -10.6, "rev-vdW-DF2": -8.0, "RPBE": -19.8, "ωB97M-V": -10.0}, "spread_in_decades": 4.7}, {"celsius": 250, "log10_per_second": {"r²SCAN+rVV10": -3.0, "HSE06-D3(BJ)": -5.6, "rev-vdW-DF2": -4.2, "RPBE": -10.9, "ωB97M-V": -5.3}, "spread_in_decades": 2.6}, {"celsius": 600, "log10_per_second": {"r²SCAN+rVV10": -1.2, "HSE06-D3(BJ)": -2.8, "rev-vdW-DF2": -1.9, "RPBE": -5.9, "ωB97M-V": -2.6}, "spread_in_decades": 1.6}]}, {"of": "From the path's start over the saddle. The molecule can desorb instead, so this doesn't rank gases by how readily they react.", "rates": [{"celsius": 25, "log10_per_second": {"r²SCAN+rVV10": -3.6, "HSE06-D3(BJ)": -6.9, "rev-vdW-DF2": -2.9, "RPBE": null, "ωB97M-V": -7.5}, "spread_in_decades": 4.6}, {"celsius": 250, "log10_per_second": {"r²SCAN+rVV10": 3.0, "HSE06-D3(BJ)": 1.2, "rev-vdW-DF2": 3.4, "RPBE": null, "ωB97M-V": 0.8}, "spread_in_decades": 2.6}, {"celsius": 600, "log10_per_second": {"r²SCAN+rVV10": 6.6, "HSE06-D3(BJ)": 5.5, "rev-vdW-DF2": 6.8, "RPBE": null, "ωB97M-V": 5.2}, "spread_in_decades": 1.6}]}, {"of": "Backwards from the path's end over the saddle.", "rates": [{"celsius": 25, "log10_per_second": {"r²SCAN+rVV10": 4.8, "HSE06-D3(BJ)": 3.0, "rev-vdW-DF2": 2.9, "RPBE": 1.5, "ωB97M-V": 1.7}, "spread_in_decades": 3.1}, {"celsius": 250, "log10_per_second": {"r²SCAN+rVV10": 7.6, "HSE06-D3(BJ)": 6.6, "rev-vdW-DF2": 6.5, "RPBE": 5.7, "ωB97M-V": 5.8}, "spread_in_decades": 1.8}, {"celsius": 600, "log10_per_second": {"r²SCAN+rVV10": 9.1, "HSE06-D3(BJ)": 8.4, "rev-vdW-DF2": 8.4, "RPBE": 7.9, "ωB97M-V": 8.0}, "spread_in_decades": 1.1}]}]}, "notes": ["A separate search over sites and conformers found no product of this equation alone that lies more than 0.05 eV below this path's."], "states": {"about": "All of these are r²SCAN+rVV10's, unless a key names another method. An atom's number is its place in the cell, and a bonded neighbour is any atom within about 1.3 times the sum of the covalent radii, which at a saddle can be a mere contact. Energies count from the surface before the step, with any arriving gas far away. An imaginary wavenumber is from DFT's curvature along a direction that the optimiser's model gave, so its size is a lower limit. Stiff vibrations are the harmonic ones above 1300 cm⁻¹, of the atoms around the reacting bonds alone. A slab's gap and edges are those of the whole thin slab at its k-points, surface states and underside included, so they aren't the material's own. Those points omit Γ, so they can overstate even the slab's gap, and serve only to compare states. Where a molecule has no bound empty level, its LUMO is a state of its box. The dipole is the whole cell's, and is positive where its positive end is on top.", "in_order": [{"state": "the surface before the step", "is": "a minimum", "bonded_neighbours_Å": {"Zn49": "S56 2.25, S60 2.25, S43 2.27", "S56": "Zn51 2.25, Zn49 2.25, Zn39 2.31"}, "bader_charges_e": {"Zn49": 0.93, "S56": -0.91}, "gap_eV": {"r²SCAN+rVV10": 3.61, "HSE06-D3(BJ)": 4.31}, "band_edges_from_the_vacuum_eV": {"r²SCAN+rVV10": {"highest_filled": -6.5, "lowest_empty": -2.9}, "HSE06-D3(BJ)": {"highest_filled": -6.94, "lowest_empty": -2.63}}, "dipole_e_Å": 0.0}, {"state": "the arriving gas", "is": "a molecule of COF₂", "lengths_Å": {"F63–C61": 1.32}, "stiff_vibrations_per_cm": [1957], "bonded_neighbours_Å": {"C61": "O62 1.17, F64 1.32, F63 1.32", "F63": "C61 1.32"}, "bader_charges_e": {"C61": 2.49, "F63": -0.65}, "homo_lumo_gap_eV": {"r²SCAN+rVV10": 7.52, "HSE06-D3(BJ)": 9.08}}, {"state": "the path's start", "is": "a minimum", "energy_eV": -0.58, "lengths_Å": {"F63–C61": 1.3, "Zn49–F63": 3.47, "S56–C61": 3.85}, "stiff_vibrations_per_cm": [1875], "bonded_neighbours_Å": {"Zn49": "S56 2.24, S60 2.24, S43 2.28", "S56": "Zn49 2.24, Zn51 2.27, Zn39 2.30", "C61": "O62 1.19, F64 1.30, F63 1.30", "F63": "C61 1.30"}, "bader_charges_e": {"Zn49": 0.92, "S56": -0.92, "C61": 2.53, "F63": -0.66, "sum over the atoms from the gas": -0.02}, "gap_eV": {"r²SCAN+rVV10": 3.61, "HSE06-D3(BJ)": 4.31}, "dipole_e_Å": 0.29, "other_bonds_since_the_reactants": "Zn51–O62 formed"}, {"state": "the saddle", "is": "a saddle", "energy_eV": 0.38, "lengths_Å": {"F63–C61": 1.79, "Zn49–F63": 1.95, "S56–C61": 1.86}, "imaginary_wavenumber_per_cm": 129, "stiff_vibrations_per_cm": [1599], "bonded_neighbours_Å": {"Zn49": "F63 1.95, S60 2.24, S43 2.27, S56 2.39", "S56": "C61 1.86, Zn49 2.39, Zn39 2.41, Zn51 2.42", "C61": "O62 1.22, F64 1.32, F63 1.79, S56 1.86", "F63": "C61 1.79, Zn49 1.95"}, "bader_charges_e": {"Zn49": 1.07, "S56": -0.57, "C61": 1.8, "F63": -0.65, "sum over the atoms from the gas": -0.74}, "gap_eV": {"r²SCAN+rVV10": 3.58, "HSE06-D3(BJ)": 4.32}, "dipole_e_Å": -0.32, "other_bonds_since_the_reactants": "Zn51–O62 formed"}, {"state": "the path's end", "is": "a minimum", "energy_eV": -0.01, "lengths_Å": {"F63–C61": 4.22, "Zn49–F63": 1.79, "S56–C61": 1.77}, "stiff_vibrations_per_cm": [1802], "bonded_neighbours_Å": {"Zn49": "F63 1.79, S60 2.24, S43 2.35, S56 2.71", "S56": "C61 1.77, Zn51 2.33, Zn39 2.44, Zn49 2.71", "C61": "O62 1.19, F64 1.34, S56 1.77", "F63": "Zn49 1.79"}, "bader_charges_e": {"Zn49": 1.11, "S56": -0.32, "C61": 1.61, "F63": -0.75, "sum over the atoms from the gas": -0.99}, "gap_eV": {"r²SCAN+rVV10": 3.42, "HSE06-D3(BJ)": 4.26}, "dipole_e_Å": -0.33, "other_bonds_since_the_reactants": "Zn49–S56 parted"}]}, "structures": {"about": "Positions in Å of the reacting groups and the atoms that hold them, with the vacuum along +z. The minima and saddles are r²SCAN+rVV10's. The slab is periodic in its plane, so two bonded atoms may be printed a cell apart.", "the path's start": "Zn39 5.70 8.08 11.90; S43 3.80 12.09 11.83; Zn49 3.79 10.35 13.31; Zn51 7.58 10.49 13.48; S56 5.69 9.29 13.86; S60 1.89 9.30 13.86; C61 6.67 12.45 15.82; O62 7.53 11.97 15.16; F63 5.42 12.08 15.84; F64 6.86 13.38 16.71", "the saddle": "Zn39 5.70 7.83 11.70; S43 3.77 12.15 11.79; Zn49 3.61 10.68 13.52; Zn51 7.79 10.66 13.50; S56 5.68 9.49 13.44; S60 1.89 9.29 13.88; C61 5.91 10.06 15.19; O62 6.91 10.73 15.39; F63 4.51 11.18 15.18; F64 5.43 9.26 16.12", "the path's end": "Zn39 5.70 7.96 11.62; S43 3.78 12.06 11.86; Zn49 3.48 10.86 13.86; Zn51 7.79 10.37 13.29; S56 5.71 9.35 13.62; S60 1.89 9.28 13.90; C61 5.94 7.93 14.66; O62 6.94 7.31 14.87; F63 4.30 11.79 15.15; F64 4.76 7.54 15.16"}, "notes_on_the_results": {"doubts": ["DFT also followed a path whose top lies 0.21 eV lower. It was passed over for a side reaction or for its product, so there may be an easier way."]}, "run_times": ["search for the step's paths with the learned potential PET-MAD and D3(BJ) (64 atoms): 516 s on 16 vCPUs (AMD EPYC).", "starts for a second search with the learned potential PET-MAD and D3(BJ) (64 atoms): 184 s on 8 vCPUs (AMD EPYC).", "searches for saddles and their ends with a learned potential, and not DFT (64 atoms): 58 s on one shared H100.", "single points on a second search's paths with the learned potential PET-MAD and D3(BJ) (64 atoms): 56 s on 4 vCPUs (Intel Xeon).", "r²SCAN+rVV10 relaxation, with the learned potential PET-MAD choosing the steps, 8 runs (60 to 64 atoms): 55 to 259 s each on 16 vCPUs (AMD EPYC, AMD EPYC 9755, Intel Xeon, Intel Xeon 6975P-C).", "r²SCAN+rVV10 single point, with a search for lower electronic states, 11 runs (60 to 64 atoms): 88 to 306 s each on 16 vCPUs (AMD EPYC, AMD EPYC 9755, Intel Xeon, Intel Xeon 6975P-C).", "r²SCAN+rVV10 relaxation of a molecule in the DFT code, with the learned potential PET-MAD choosing the steps (4 atoms): 18 s on 8 vCPUs (AMD EPYC).", "r²SCAN+rVV10 single point of a molecule in the DFT code, with a search for lower electronic states (4 atoms): 19 s on 8 vCPUs (AMD EPYC).", "r²SCAN+rVV10 search for saddles and their ends in the DFT code, with the learned potential PET-MAD choosing the steps (64 atoms): 3,022 s on 16 vCPUs (AMD EPYC).", "rev-vdW-DF2 single point of a molecule in the DFT code, with a search for lower electronic states (4 atoms): 10 s on 8 vCPUs (AMD EPYC).", "RPBE single point of a molecule in the DFT code, with a search for lower electronic states (4 atoms): 6 s on 8 vCPUs (AMD EPYC).", "HSE06-D3(BJ) single point of a molecule in the DFT code, with a search for lower electronic states (4 atoms): 17 s on 8 vCPUs (AMD EPYC).", "ωB97M-V single point of a molecule in the DFT code, with a search for lower electronic states (4 atoms): 43 s on 8 vCPUs (AMD EPYC).", "rev-vdW-DF2 single point, with a search for lower electronic states (60 atoms): 163 s on 16 vCPUs (Intel Xeon).", "RPBE single point, with a search for lower electronic states (60 atoms): 98 s on 16 vCPUs (Intel Xeon).", "HSE06-D3(BJ) single point, with a search for lower electronic states (60 atoms): 471 s on 16 vCPUs (AMD EPYC).", "ωB97M-V single point, with a search for lower electronic states (60 atoms): 3,106 s on 16 vCPUs (Intel Xeon).", "rev-vdW-DF2 single points on 3 structures in the DFT code, with a search for lower electronic states (64 atoms): 691 s on 16 vCPUs (Intel Xeon).", "RPBE single points on 3 structures in the DFT code, with a search for lower electronic states (64 atoms): 203 s on 16 vCPUs (AMD EPYC).", "HSE06-D3(BJ) single points on 3 structures in the DFT code, with a search for lower electronic states (64 atoms): 2,455 s on 16 vCPUs (Intel Xeon).", "ωB97M-V single points on 3 structures in the DFT code, with a search for lower electronic states (64 atoms): 10,864 s on 16 vCPUs (AMD EPYC 9755).", "r²SCAN+rVV10 force constants by finite differences in the DFT code, 4 runs (60 to 64 atoms): 853 to 2,542 s each on 16 vCPUs (AMD EPYC, Intel Xeon).", "r²SCAN+rVV10 force constants by finite differences in the DFT code (4 atoms): 56 s on 8 vCPUs (AMD EPYC)."]}